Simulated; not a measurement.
{"formula": "Cu8Zn2Al", "space_group": "Immm", "property": "relaxed structure and formation energy", "method": {"name": "r²SCAN", "program": "dft", "known_error": "On alloys and other crystals with few anions or none in our tests, it missed measured formation enthalpies by 0.05 eV per atom and volumes by 1.5% on average. Its competing phases and elements may have used any of our builds. Put on one zero, their energies agreed within 0.13 meV per atom in nine of ten, but about one magnetic run in fifty ended in another state."}, "notes": ["A learned potential took the relaxation's first steps, and DFT finished it. No distortion of lower symmetry was looked for, except any that an order of spins or orbitals brings, so the crystal may be unstable against one.", "The hull is built from a list of measured and predicted phases of these elements, in the same method. Most of those were relaxed by a learned potential and then loosely by DFT, which in a few left the potential's cell as it was.", "In our tests the cohesive energies of 22 transition metals missed by 0.4 eV per atom on average, and a compound carries its elements' errors in proportion.", "The states at the Fermi level are averaged over about 0.1 eV.", "A label such as Cu1 counts that element's sites, in the structure's order.", "The formation energy is relative to fcc Cu, hcp Zn and fcc Al.", "Our list of phases has no other structure of this formula, so none was compared."], "values": {"formation_energy_eV_per_atom": -0.042, "energy_above_hull_meV_per_atom": 82, "cohesive_energy_eV_per_atom": 3.47, "band_gap_eV": 0.0, "states_at_fermi_level_per_eV_per_atom": 0.32, "unenhanced_sommerfeld_coefficient_mJ_per_K2_per_mol_of_atoms": 0.75, "density_g_per_cm3": 7.93, "volume_Å3_per_atom": 12.68, "magnetic_order": "none", "dimensions_of_bonding": 3, "is_polar": false, "nearest_neighbours_Å": {"Cu–Cu": 2.48, "Cu–Zn": 2.49, "Cu–Al": 2.52}, "neighbours": {"Cu1": "2 Zn at 2.49 Å, 6 Cu (4 at 2.50 and 2 at 2.58 Å) and 2 Al at 2.52 Å", "Cu2": "8 Cu (2 at 2.53, 4 at 2.55 and 2 at 2.58 Å), 2 Al at 2.54 Å and 2 Zn at 2.59 Å [cuboctahedron]", "Cu3": "7 Cu at 2.48 to 2.55 Å, 1 Al at 2.57 Å and 3 Zn (2 at 2.59 and 1 at 2.71 Å)", "Zn": "10 Cu (2 at 2.49, 6 at 2.59 and 2 at 2.71 Å) and 1 Zn at 3.10 Å", "Al": "12 Cu (4 at 2.52, 4 at 2.54 and 4 at 2.57 Å) [cuboctahedron]"}, "shortest_distances_of_other_pairs_Å": {"Al–Al": 3.51, "Zn–Al": 3.75}, "lowest_mixture_of_other_formulas": [{"formula": "Cu3Zn", "space_group": "Pm-3m", "share_of_atoms": 0.523, "formation_energy_eV_per_atom": -0.076, "structure_is_by_analogy": true}, {"formula": "Cu10Al3", "space_group": "P6_3/m", "share_of_atoms": 0.394, "formation_energy_eV_per_atom": -0.188, "structure_is_by_analogy": true}, {"formula": "Cu5Zn8", "space_group": "I-43m", "share_of_atoms": 0.083, "formation_energy_eV_per_atom": -0.126, "structure_is_from": "the Materials Project"}], "energy_above_that_mixture_meV_per_atom": 82}, "structure": {"cell": {"a": 3.509, "b": 7.507, "c": 10.591}, "sites": [["Cu", "4g", 0, 0.2403, 0], ["Cu", "4i", 0, 0, 0.1739], ["Cu", "8l", 0, 0.2528, 0.3325], ["Zn", "4j", 0.5, 0, 0.3537], ["Al", "2b", 0, 0.5, 0.5]], "relaxed_in": "r²SCAN", "before_relaxation": {"source": "a calculated one from the Alexandria database", "space_group": "Immm", "cell": {"a": 3.382, "b": 7.781, "c": 10.995}, "sites": [["Cu", "4g", 0, 0.2403, 0], ["Cu", "4i", 0, 0, 0.1757], ["Cu", "8l", 0, 0.2535, 0.3327], ["Zn", "4j", 0.5, 0, 0.3599], ["Al", "2b", 0, 0.5, 0.5]]}}, "notes_on_the_results": {"notes": ["No lower state came from starting with parallel spins."]}, "run_times": {"relaxation_and_ground_state": ["The learned potential PET-MAD, first guess at the structure, which DFT may not use (11 atoms): 14 s on 4 vCPUs (Intel Xeon).", "r²SCAN single point, 5 runs (11 atoms): from 14 s (81 k-points, spin-polarised) to 45 s (675 k-points) on 4 vCPUs (Intel Xeon), summing to 2.3 min.", "r²SCAN relaxation, 2 runs (11 atoms): 9 s (288 k-points, 6 steps) and 23 s (675 k-points, 7 steps) on 16 vCPUs (Intel Xeon).", "r²SCAN single point with band energies (11 atoms, 324 k-points, bands at 262 k-points): 12 s on 16 vCPUs (Intel Xeon).", "Together these used 22 vCPU-minutes."]}}